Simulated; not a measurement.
{"material": "amorphous La₀.₈Hf₀.₂O₁.₃₇N₀.₁₅ on Si", "family": "amorphous insulators on silicon, germanium and other cubic channels", "design": {"channel": "Si", "host": "La", "guest": "Hf", "share": 0.2, "nitrogen": 0.1}, "what": "one cell of amorphous La₀.₈Hf₀.₂O₁.₃₇N₀.₁₅", "formula": "Hf7La29N5O50", "method": "Quenched from the melt with the learned potential PET-MAD, which also gave the vibrations, and relaxed with its cell in r²SCAN (our DFT code). The gap with vibrations is from one snapshot, so its difference from the gap at rest is noisy. A gap is at Γ. It passes over one filled level for every 20 anions, and up to as many empty ones that are spread over fewer than ten atoms. The optical permittivity is from r²SCAN in VASP.", "check_against_measurements": {"summary": "This method failed its check, against internal photoemission from one group on 12 channels and photoemission from seven groups on silicon. Between channels, a change in the insulator's conduction edge over the channel's valence edge was 0.68 eV off (root mean square), where 0.5 was allowed and predicting no change gives 0.70. A change of insulator was 0.69 eV off for electrons, against 0.64, and 0.87 for holes, against 0.92. Without silica, both were about twice as far off as predicting no change. Against internal photoemission, the conduction edges of insulators other than silica lay 0.5 eV too low on silicon, on average, and 0.5 eV too high on germanium. Barriers for holes were 0.7 eV too high on average, and Al₂O₃'s and HfO₂'s on silicon 0.9 to 2.3 eV too high. Nine of the alloy channels weren't compared, SiGe among them. The channel's gap, which the barrier for electrons subtracts, is unchecked, as are the density, the permittivity and the bonds.", "properties": {}}, "caveats": ["By our own rule, a cell is partly crystallised if its cations' strongest Bragg peak is over half a perfect crystal's. Glassy ones have 0.15 to 0.4 of it, and some lie between.", "The hybrid's gaps of these glasses can miss those of real films by about 2 eV either way. Silica's is 9.9 eV against a measured 8.9 (Afanas'ev and Stesmans, 2000)."], "quench_ps": 14.1, "partly_crystallised": true, "density_g_cm3": 6.796, "optical_permittivity_zz": 4.51, "gap_ev": {"r2scan": 3.303, "hse06": 4.119, "dielectric_dependent_pbe0": 4.636, "dielectric_dependent_pbe0_with_vibrations": 4.306}, "cations": {"Hf": {"anions_around": 5.429, "median_bond_angstrom": 2.095}, "La": {"anions_around": 6.448, "median_bond_angstrom": 2.475}}, "largest_force_left_ev_angstrom": 0.048, "structure_from_learned_potential": {"lattice_angstrom": [[11.48, 0.0, 0.0], [0.0, 11.48, 0.0], [0.0, 0.0, 11.48]], "sites_fractional": [["La", 0.6786, 0.7065, 0.9291], ["O", 0.6162, 0.9556, 0.6868], ["O", 0.9949, 0.3908, 0.045], ["Hf", 0.4728, 0.8726, 0.1478], ["La", 0.3383, 0.6538, 0.9212], ["N", 0.323, 0.4456, 0.4694], ["La", 0.5925, 0.9929, 0.4424], ["O", 0.4043, 0.3148, 0.1004], ["O", 0.4958, 0.7692, 0.8318], ["O", 0.1841, 0.7263, 0.3613], ["O", 0.404, 0.5586, 0.7153], ["La", 0.6815, 0.1635, 0.6728], ["O", 0.6876, 0.5944, 0.7369], ["O", 0.1635, 0.263, 0.2153], ["La", 0.5995, 0.6584, 0.3299], ["La", 0.9909, 0.6284, 0.3922], ["O", 0.7569, 0.3223, 0.5242], ["La", 0.888, 0.9771, 0.9188], ["Hf", 0.8012, 0.2153, 0.3998], ["O", 0.6704, 0.3671, 0.0541], ["O", 0.3365, 0.8296, 0.0288], ["La", 0.1473, 0.3248, 0.4194], ["O", 0.6261, 0.14, 0.9053], ["O", 0.3511, 0.9025, 0.2696], ["O", 0.842, 0.3083, 0.7822], ["O", 0.3346, 0.1953, 0.3978], ["N", 0.37, 0.5495, 0.1935], ["Hf", 0.5036, 0.4578, 0.1186], ["La", 0.8633, 0.4834, 0.6417], ["La", 0.203, 0.9898, 0.9184], ["La", 0.7967, 0.8142, 0.18], ["La", 0.1008, 0.8007, 0.6531], ["N", 0.5136, 0.5308, 0.9521], ["O", 0.9653, 0.9197, 0.5459], ["La", 0.2121, 0.4871, 0.6737], ["O", 0.0107, 0.4933, 0.7758], ["O", 0.2425, 0.3831, 0.8735], ["La", 0.414, 0.2666, 0.899], ["La", 0.0021, 0.6532, 0.9144], ["La", 0.8148, 0.4675, 0.1619], ["O", 0.5127, 0.1721, 0.5594], ["O", 0.855, 0.0243, 0.2141], ["O", 0.862, 0.3009, 0.2585], ["La", 0.001, 0.1047, 0.6262], ["O", 0.6024, 0.4614, 0.2681], ["O", 0.6439, 0.7839, 0.4956], ["O", 0.0655, 0.1259, 0.9473], ["O", 0.1384, 0.0124, 0.1824], ["La", 0.5257, 0.9686, 0.8702], ["La", 0.9891, 0.1814, 0.1416], ["La", 0.7944, 0.8453, 0.6326], ["O", 0.4208, 0.9293, 0.5302], ["O", 0.8041, 0.6256, 0.2992], ["O", 0.2752, 0.7517, 0.5841], ["O", 0.6167, 0.9151, 0.255], ["O", 0.4193, 0.701, 0.4108], ["Hf", 0.5506, 0.4986, 0.7838], ["La", 0.1995, 0.4362, 0.1112], ["La", 0.3168, 0.1028, 0.6004], ["La", 0.481, 0.7484, 0.6265], ["O", 0.177, 0.6676, 0.792], ["O", 0.1614, 0.2468, 0.63], ["N", 0.4719, 0.0341, 0.0813], ["O", 0.8333, 0.6456, 0.0445], ["O", 0.1889, 0.9762, 0.4733], ["O", 0.0354, 0.4664, 0.5247], ["N", 0.5826, 0.3292, 0.7866], ["O", 0.8571, 0.7894, 0.8228], ["O", 0.8504, 0.0408, 0.7395], ["O", 0.0558, 0.856, 0.9751], ["La", 0.6667, 0.1005, 0.1336], ["Hf", 0.2986, 0.8464, 0.433], ["Hf", 0.7221, 0.284, 0.911], ["La", 0.3112, 0.1198, 0.2143], ["O", 0.9803, 0.798, 0.2587], ["O", 0.7099, 0.9074, 0.0034], ["O", 0.6393, 0.1782, 0.3276], ["O", 0.1576, 0.6283, 0.0425], ["O", 0.3636, 0.0891, 0.8123], ["O", 0.9791, 0.1719, 0.4256], ["La", 0.4912, 0.3212, 0.4255], ["Hf", 0.2975, 0.5763, 0.3533], ["O", 0.8292, 0.176, 0.0055], ["La", 0.038, 0.3137, 0.8648], ["O", 0.5849, 0.7243, 0.1299], ["La", 0.0098, 0.9754, 0.3552], ["La", 0.1637, 0.7988, 0.1546], ["O", 0.1378, 0.9838, 0.7302], ["O", 0.9263, 0.6798, 0.5789], ["O", 0.7712, 0.0704, 0.5026], ["O", 0.1382, 0.5032, 0.2976]]}, "structure_after_r2scan": {"lattice_angstrom": [[11.434, 0.277, 0.455], [0.277, 10.932, 0.158], [0.455, 0.158, 12.044]], "sites_fractional": [["La", 0.6984, 0.703, 0.924], ["O", 0.6077, 0.943, 0.6869], ["O", 0.0099, 0.424, 0.0187], ["Hf", 0.4667, 0.8417, 0.1491], ["La", 0.3411, 0.6643, 0.9246], ["N", 0.3111, 0.4332, 0.4583], ["La", 0.5869, 0.9555, 0.4088], ["O", 0.3943, 0.3209, 0.1275], ["O", 0.5, 0.7839, 0.8556], ["O", 0.1755, 0.731, 0.3831], ["O", 0.4397, 0.5607, 0.7225], ["La", 0.6458, 0.1693, 0.6261], ["O", 0.6846, 0.6287, 0.7292], ["O", 0.1371, 0.2558, 0.232], ["La", 0.6147, 0.6339, 0.334], ["La", 0.9597, 0.6011, 0.3881], ["O", 0.6927, 0.2893, 0.465], ["La", 0.9015, 0.974, 0.8836], ["Hf", 0.7913, 0.1798, 0.3631], ["O", 0.7303, 0.4578, 0.9198], ["O", 0.3202, 0.831, 0.0524], ["La", 0.1362, 0.311, 0.4196], ["O", 0.6102, 0.1906, 0.9521], ["O", 0.3616, 0.8933, 0.2851], ["O", 0.9085, 0.3246, 0.7708], ["O", 0.3196, 0.1722, 0.3878], ["N", 0.3379, 0.5742, 0.1896], ["Hf", 0.482, 0.4906, 0.1191], ["La", 0.8908, 0.5175, 0.675], ["La", 0.2144, 0.9815, 0.9217], ["La", 0.8302, 0.8189, 0.1666], ["La", 0.0934, 0.7879, 0.6627], ["N", 0.4726, 0.4847, 0.9489], ["O", 0.9538, 0.9546, 0.6249], ["La", 0.2695, 0.4837, 0.6548], ["O", 0.0747, 0.5608, 0.7356], ["O", 0.2598, 0.39, 0.8416], ["La", 0.4054, 0.2731, 0.933], ["La", 0.0228, 0.6397, 0.9216], ["La", 0.8141, 0.4534, 0.1168], ["O", 0.4693, 0.193, 0.5585], ["O", 0.8451, 0.0299, 0.246], ["O", 0.851, 0.2829, 0.2306], ["La", 0.9685, 0.1643, 0.6386], ["O", 0.5997, 0.4454, 0.2319], ["O", 0.6502, 0.7599, 0.4922], ["O", 0.195, 0.1774, 0.0083], ["O", 0.1258, 0.9964, 0.2419], ["La", 0.5488, 0.9894, 0.8739], ["La", 0.9987, 0.139, 0.142], ["La", 0.7849, 0.8438, 0.6236], ["O", 0.4219, 0.9191, 0.5302], ["O", 0.8068, 0.6036, 0.2649], ["O", 0.2816, 0.7161, 0.5927], ["O", 0.6208, 0.8412, 0.2462], ["O", 0.4203, 0.6814, 0.4006], ["Hf", 0.5811, 0.4919, 0.8027], ["La", 0.1866, 0.4279, 0.1256], ["La", 0.3064, 0.0987, 0.6099], ["La", 0.4979, 0.753, 0.6494], ["O", 0.1763, 0.7894, 0.8364], ["O", 0.1557, 0.2537, 0.6258], ["N", 0.4843, 0.0081, 0.0839], ["O", 0.8501, 0.657, 0.0372], ["O", 0.1778, 0.9502, 0.5168], ["O", 0.9654, 0.4322, 0.517], ["N", 0.6243, 0.3266, 0.7555], ["O", 0.8813, 0.7713, 0.8083], ["O", 0.7872, 0.1148, 0.7698], ["O", 0.0152, 0.9168, 0.0376], ["La", 0.6661, 0.0974, 0.115], ["Hf", 0.3037, 0.8304, 0.4493], ["Hf", 0.7542, 0.2706, 0.867], ["La", 0.3027, 0.1095, 0.2119], ["O", 0.9708, 0.7903, 0.286], ["O", 0.7272, 0.911, 0.9914], ["O", 0.6198, 0.1422, 0.3048], ["O", 0.1587, 0.6341, 0.044], ["O", 0.3708, 0.0799, 0.8131], ["O", 0.9564, 0.1628, 0.4321], ["La", 0.483, 0.3009, 0.3908], ["Hf", 0.2855, 0.5762, 0.3534], ["O", 0.8512, 0.1801, 0.991], ["La", 0.0868, 0.2939, 0.8666], ["O", 0.5565, 0.6734, 0.0962], ["La", 0.0034, 0.9522, 0.4056], ["La", 0.16, 0.7894, 0.1797], ["O", 0.0741, 0.0796, 0.809], ["O", 0.9375, 0.7025, 0.5564], ["O", 0.7582, 0.0252, 0.4791], ["O", 0.1272, 0.5016, 0.3063]]}, "run_times": ["r²SCAN and HSE06 on the channel's crystal in our DFT code (8 atoms): 26 s on 16 vCPUs (Intel Xeon).", "melt, quench and vibrations of the glass with PET-MAD, 6 runs (91 atoms): 1,690 to 2,629 s each on 4 vCPUs (AMD EPYC).", "r²SCAN relaxation of the glass in our DFT code, 6 runs (91 atoms): 607 to 926 s each on 16 vCPUs (AMD EPYC, Intel Xeon).", "levels of the glass in our DFT code, once with HSE06 and twice with dielectric-dependent PBE0, 6 runs (91 atoms): 350 to 591 s each on 16 vCPUs (AMD EPYC, Intel Xeon).", "melt and quench of the insulator on the channel with PET-MAD, 10 runs (204 atoms): 463 to 1,085 s each on 16 vCPUs (AMD EPYC, Intel Xeon).", "r²SCAN relaxation of the stack in our DFT code, 10 runs (204 atoms): 148 to 405 s each on 16 vCPUs (AMD EPYC, Intel Xeon)."]}